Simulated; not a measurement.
{"series": "A molecule parts over two of the surface's atoms (the etchant: HF; the surface: GaN(0001), with three F for every four top Ga atoms; the site: 1; the cation's halogens: F₂; the atoms to which its halves are drawn: Ga and N)", "what_changes": "the proton's relay", "about": "These values are gathered from the members' own records, and the series may have further members that aren't given here. A pair of members is compared in the methods that have both. The methods disagree on it if two put it in opposite orders, each by more than any stated margin, and it's otherwise too close to tell if one is within that margin. Signs are counted likewise. A percentage is null where the mean size is within the margin. Agreement between methods doesn't show that they're right.", "quantities": [{"quantity": "the adsorption energy, in eV", "methods_and_checks": ["Plane-wave PAW DFT on slabs in the DFT code, with no zero-point terms. A learned potential proposed the structures, r²SCAN+rVV10 converged them, and any other method is a single point on those. This sort of step hasn't been checked against measurements. Where 17 saddles from the same search were set against experiments, mostly for small molecules on silicon and metals, r²SCAN+rVV10's energy from the gas was off by 0.38 eV on average (70% of their mean size), and too low in 16. RPBE has no dispersion term, so can put a state that dispersion binds, as it does a large adsorbed molecule, far too high. The methods' agreement is therefore also counted without it."], "members": [{"member": "HF", "note": "Its own record lists a doubt. Its path starts after some of the surface's atoms have changed their bonds, whose barrier wasn't calculated.", "HSE06-D3(BJ)": -2.21, "rev-vdW-DF2": -2.1, "RPBE": -1.09, "ωB97M-V": -2.33}, {"member": "H₂O", "note": "Its own record lists a doubt. In its product the new halogen also bridges to a second cation, Ga96.", "r²SCAN+rVV10": -3.26, "HSE06-D3(BJ)": -3.13, "rev-vdW-DF2": -2.77, "RPBE": -1.88, "ωB97M-V": -3.04}, {"member": "none", "note": "Its own record lists a doubt.", "r²SCAN+rVV10": -1.29, "HSE06-D3(BJ)": -1.1, "rev-vdW-DF2": -1.03, "RPBE": -0.53, "ωB97M-V": -1.16}]}]}